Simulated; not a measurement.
{"series": "Co in the voids of amorphous conductors", "what_changes": "the host", "about": "These values are gathered from the members' own records, and the series may have further members that aren't given here. A pair of members is compared in the methods that have both. The methods disagree on it if two put it in opposite orders, each by more than any stated margin, and it's otherwise too close to tell if one is within that margin. Signs are counted likewise. A percentage is null where the mean size is within the margin. Agreement between methods doesn't show that they're right.", "quantities": [{"quantity": "the mean solution energy of an extra atom that was put into a void, against its element, in eV", "methods_and_checks": [{"for": ["amorphous Al₆₀Ti₄₀", "amorphous Co₅₀Ta₅₀", "amorphous Co₅₀Ti₅₀", "amorphous Co₅₀Zr₅₀", "amorphous Co₅₅W₄₅", "amorphous Co₈₉Zr₁₁", "amorphous Cu₅₀Ta₅₀", "amorphous Cu₅₀Zr₅₀", "amorphous Ir₄₅Ta₅₅", "amorphous Ni₅₀Ta₅₀", "amorphous Ni₅₀Zr₅₀", "amorphous Ni₅₅W₄₅", "amorphous Ni₆₀Nb₄₀", "amorphous Ru₅₀Ta₅₀", "amorphous Ru₅₀Ti₅₀", "amorphous Ru₅₀Zr₅₀", "amorphous Ru₇₀Ta₃₀", "amorphous Ti₆₀Ni₄₀"], "about": "Plane-wave PAW DFT, on paths that a learned potential proposed, in cells of 100 to 120 atoms that learned potentials quenched. The other methods are single points on them, and PBEsol's and RPBE's are scaled to their own volumes. This missed its check. In 16 scored cases in glasses of metals alone, the main method's mean barrier was on average 48% from the measured activation energy of diffusion (Hahn et al., 1987; Dörner and Mehrer, 1991; Sharma et al., 1994; Faupel et al., 2003; Rigoni et al., 2024), and too low in all, where our mark was 20%. So these single hops' barriers and rates shouldn't be taken for those of long-range diffusion. Changes between guests in one glass were off by a mean of 0.18 eV, or 65% of their measured size, and 8 of the 8 over 0.3 eV had the right sign. Ag's mean barrier in CuZr was 32% over a doubtful measurement that we had set aside beforehand. No solution energy was checked. Sites differ, so in nitrides and carbides a case's mean solution energy has a standard error of about 0.24 eV (34% of its typical size), and its mean barrier one of 0.23 eV (18%). In other hosts those are 0.16 eV (26%) and 0.18 eV (16%)."}, {"for": ["amorphous Co₂₀Fe₆₀B₂₀", "amorphous Co₆₉W₁₄P₁₇", "amorphous Ni₈₀P₂₀", "amorphous Pd₈₀Si₂₀", "amorphous Ru₇₂B₂₈", "amorphous Ru₈₀P₂₀"], "about": "Plane-wave PAW DFT, on paths that a learned potential proposed, in cells of 100 to 120 atoms that learned potentials quenched. The other methods are single points on them, and PBEsol's and RPBE's are scaled to their own volumes. This missed its check. In 16 scored cases in Pd–Cu–Si and Fe–Ni–B glasses, the main method's mean barrier was on average 58% from the measured activation energy of diffusion (as tabulated by Faupel et al., Rev. Mod. Phys., 2003), and too low in all, where our mark was 25%. So these single hops' barriers and rates shouldn't be taken for those of long-range diffusion. Changes between guests in one glass were off by a mean of 0.84 eV, or 95% of their measured size, and 29 of the 45 over 0.3 eV had the right sign. No solution energy was checked. Sites differ, so in nitrides and carbides a case's mean solution energy has a standard error of about 0.24 eV (34% of its typical size), and its mean barrier one of 0.23 eV (18%). In other hosts those are 0.16 eV (26%) and 0.18 eV (16%)."}, {"for": ["amorphous Hf₄₁Si₁₁N₄₈", "amorphous MoN", "amorphous Mo₃₆Si₁₈N₄₆", "amorphous NbN", "amorphous Ru₃₇Ta₃₇N₂₆", "amorphous Ru₄₆W₂₈N₂₆", "amorphous TaB₂", "amorphous TaC", "amorphous TaN", "amorphous Ta₂N", "amorphous Ta₃₆Si₁₄N₅₀", "amorphous Ta₃₉Al₁₄N₄₇", "amorphous Ta₄N", "amorphous Ta₄N₅", "amorphous Ta₄₀W₃₅Si₂₅", "amorphous Ta₅₀C₂₅N₂₅", "amorphous Ta₅₀N₃₂O₁₈", "amorphous Ta₇₅Si₂₅", "amorphous TiB₂", "amorphous TiN", "amorphous TiSi", "amorphous Ti₃₅Al₁₅N₅₀", "amorphous Ti₃₅Si₂₂N₄₃", "amorphous Ti₃₇Al₂₇C₃₆", "amorphous Ti₃₈B₂₅N₃₇", "amorphous Ti₄₂C₁₇N₄₁", "amorphous Ti₄₂Si₈N₅₀", "amorphous Ti₄₇N₃₃O₂₀", "amorphous VN", "amorphous WN", "amorphous WSi₂", "amorphous W₂C", "amorphous W₂N", "amorphous W₃₆Si₁₄N₅₀", "amorphous W₃₉Si₂₃N₃₈", "amorphous W₄N", "amorphous W₅₀Si₂₀N₃₀", "amorphous W₆₄B₂₀N₁₆", "amorphous ZrB₂", "amorphous Zr₄₁Si₁₁N₄₈"], "about": "Plane-wave PAW DFT, on paths that a learned potential proposed, in cells of 100 to 120 atoms that learned potentials quenched. The other methods are single points on them, and PBEsol's and RPBE's are scaled to their own volumes. This missed its check. It rests on three loose measurements of Cu's activation energy, with a mark of 25% on average. The last probably includes the energy of solution, and our mean top over the element is 58% under it. We found no value that we could use for amorphous Ta–N, Ta–Si–N, Ti–Si–N, W–N or a carbide. In 32 scored cases in metallic glasses the same barrier was on average 53% off, and too low in all. So these single hops' barriers and rates shouldn't be taken for those of long-range diffusion. No solution energy was checked. Sites differ, so in nitrides and carbides a case's mean solution energy has a standard error of about 0.24 eV (34% of its typical size), and its mean barrier one of 0.23 eV (18%). In other hosts those are 0.16 eV (26%) and 0.18 eV (16%)."}]}, {"quantity": "the mean barrier of the lowest single hop that was found from where it came to rest, in eV", "methods_and_checks": [{"for": ["amorphous Al₆₀Ti₄₀", "amorphous Co₅₀Ta₅₀", "amorphous Co₅₀Ti₅₀", "amorphous Co₅₀Zr₅₀", "amorphous Co₅₅W₄₅", "amorphous Co₈₉Zr₁₁", "amorphous Cu₅₀Ta₅₀", "amorphous Cu₅₀Zr₅₀", "amorphous Ir₄₅Ta₅₅", "amorphous Ni₅₀Ta₅₀", "amorphous Ni₅₀Zr₅₀", "amorphous Ni₅₅W₄₅", "amorphous Ni₆₀Nb₄₀", "amorphous Ru₅₀Ta₅₀", "amorphous Ru₅₀Ti₅₀", "amorphous Ru₅₀Zr₅₀", "amorphous Ru₇₀Ta₃₀", "amorphous Ti₆₀Ni₄₀"], "about": "Plane-wave PAW DFT, on paths that a learned potential proposed, in cells of 100 to 120 atoms that learned potentials quenched. The other methods are single points on them, and PBEsol's and RPBE's are scaled to their own volumes. This missed its check. In 16 scored cases in glasses of metals alone, the main method's mean barrier was on average 48% from the measured activation energy of diffusion (Hahn et al., 1987; Dörner and Mehrer, 1991; Sharma et al., 1994; Faupel et al., 2003; Rigoni et al., 2024), and too low in all, where our mark was 20%. So these single hops' barriers and rates shouldn't be taken for those of long-range diffusion. Changes between guests in one glass were off by a mean of 0.18 eV, or 65% of their measured size, and 8 of the 8 over 0.3 eV had the right sign. Ag's mean barrier in CuZr was 32% over a doubtful measurement that we had set aside beforehand. No solution energy was checked. Sites differ, so in nitrides and carbides a case's mean solution energy has a standard error of about 0.24 eV (34% of its typical size), and its mean barrier one of 0.23 eV (18%). In other hosts those are 0.16 eV (26%) and 0.18 eV (16%)."}, {"for": ["amorphous Co₂₀Fe₆₀B₂₀", "amorphous Co₆₉W₁₄P₁₇", "amorphous Ni₈₀P₂₀", "amorphous Pd₈₀Si₂₀", "amorphous Ru₇₂B₂₈", "amorphous Ru₈₀P₂₀"], "about": "Plane-wave PAW DFT, on paths that a learned potential proposed, in cells of 100 to 120 atoms that learned potentials quenched. The other methods are single points on them, and PBEsol's and RPBE's are scaled to their own volumes. This missed its check. In 16 scored cases in Pd–Cu–Si and Fe–Ni–B glasses, the main method's mean barrier was on average 58% from the measured activation energy of diffusion (as tabulated by Faupel et al., Rev. Mod. Phys., 2003), and too low in all, where our mark was 25%. So these single hops' barriers and rates shouldn't be taken for those of long-range diffusion. Changes between guests in one glass were off by a mean of 0.84 eV, or 95% of their measured size, and 29 of the 45 over 0.3 eV had the right sign. No solution energy was checked. Sites differ, so in nitrides and carbides a case's mean solution energy has a standard error of about 0.24 eV (34% of its typical size), and its mean barrier one of 0.23 eV (18%). In other hosts those are 0.16 eV (26%) and 0.18 eV (16%)."}, {"for": ["amorphous Hf₄₁Si₁₁N₄₈", "amorphous MoN", "amorphous Mo₃₆Si₁₈N₄₆", "amorphous NbN", "amorphous Ru₃₇Ta₃₇N₂₆", "amorphous Ru₄₆W₂₈N₂₆", "amorphous TaB₂", "amorphous TaC", "amorphous TaN", "amorphous Ta₂N", "amorphous Ta₃₆Si₁₄N₅₀", "amorphous Ta₃₉Al₁₄N₄₇", "amorphous Ta₄N", "amorphous Ta₄N₅", "amorphous Ta₄₀W₃₅Si₂₅", "amorphous Ta₅₀C₂₅N₂₅", "amorphous Ta₅₀N₃₂O₁₈", "amorphous Ta₇₅Si₂₅", "amorphous TiB₂", "amorphous TiN", "amorphous TiSi", "amorphous Ti₃₅Al₁₅N₅₀", "amorphous Ti₃₅Si₂₂N₄₃", "amorphous Ti₃₇Al₂₇C₃₆", "amorphous Ti₃₈B₂₅N₃₇", "amorphous Ti₄₂C₁₇N₄₁", "amorphous Ti₄₂Si₈N₅₀", "amorphous Ti₄₇N₃₃O₂₀", "amorphous VN", "amorphous WN", "amorphous WSi₂", "amorphous W₂C", "amorphous W₂N", "amorphous W₃₆Si₁₄N₅₀", "amorphous W₃₉Si₂₃N₃₈", "amorphous W₄N", "amorphous W₅₀Si₂₀N₃₀", "amorphous W₆₄B₂₀N₁₆", "amorphous ZrB₂", "amorphous Zr₄₁Si₁₁N₄₈"], "about": "Plane-wave PAW DFT, on paths that a learned potential proposed, in cells of 100 to 120 atoms that learned potentials quenched. The other methods are single points on them, and PBEsol's and RPBE's are scaled to their own volumes. This missed its check. It rests on three loose measurements of Cu's activation energy, with a mark of 25% on average. The last probably includes the energy of solution, and our mean top over the element is 58% under it. We found no value that we could use for amorphous Ta–N, Ta–Si–N, Ti–Si–N, W–N or a carbide. In 32 scored cases in metallic glasses the same barrier was on average 53% off, and too low in all. So these single hops' barriers and rates shouldn't be taken for those of long-range diffusion. No solution energy was checked. Sites differ, so in nitrides and carbides a case's mean solution energy has a standard error of about 0.24 eV (34% of its typical size), and its mean barrier one of 0.23 eV (18%). In other hosts those are 0.16 eV (26%) and 0.18 eV (16%)."}]}, {"quantity": "the mean energy at that hop's top, against the guest's element, in eV", "methods_and_checks": [{"for": ["amorphous Al₆₀Ti₄₀", "amorphous Co₅₀Ta₅₀", "amorphous Co₅₀Ti₅₀", "amorphous Co₅₀Zr₅₀", "amorphous Co₅₅W₄₅", "amorphous Co₈₉Zr₁₁", "amorphous Cu₅₀Ta₅₀", "amorphous Cu₅₀Zr₅₀", "amorphous Ir₄₅Ta₅₅", "amorphous Ni₅₀Ta₅₀", "amorphous Ni₅₀Zr₅₀", "amorphous Ni₅₅W₄₅", "amorphous Ni₆₀Nb₄₀", "amorphous Ru₅₀Ta₅₀", "amorphous Ru₅₀Ti₅₀", "amorphous Ru₅₀Zr₅₀", "amorphous Ru₇₀Ta₃₀", "amorphous Ti₆₀Ni₄₀"], "about": "Plane-wave PAW DFT, on paths that a learned potential proposed, in cells of 100 to 120 atoms that learned potentials quenched. The other methods are single points on them, and PBEsol's and RPBE's are scaled to their own volumes. This missed its check. In 16 scored cases in glasses of metals alone, the main method's mean barrier was on average 48% from the measured activation energy of diffusion (Hahn et al., 1987; Dörner and Mehrer, 1991; Sharma et al., 1994; Faupel et al., 2003; Rigoni et al., 2024), and too low in all, where our mark was 20%. So these single hops' barriers and rates shouldn't be taken for those of long-range diffusion. Changes between guests in one glass were off by a mean of 0.18 eV, or 65% of their measured size, and 8 of the 8 over 0.3 eV had the right sign. Ag's mean barrier in CuZr was 32% over a doubtful measurement that we had set aside beforehand. No solution energy was checked. Sites differ, so in nitrides and carbides a case's mean solution energy has a standard error of about 0.24 eV (34% of its typical size), and its mean barrier one of 0.23 eV (18%). In other hosts those are 0.16 eV (26%) and 0.18 eV (16%)."}, {"for": ["amorphous Co₂₀Fe₆₀B₂₀", "amorphous Co₆₉W₁₄P₁₇", "amorphous Ni₈₀P₂₀", "amorphous Pd₈₀Si₂₀", "amorphous Ru₇₂B₂₈", "amorphous Ru₈₀P₂₀"], "about": "Plane-wave PAW DFT, on paths that a learned potential proposed, in cells of 100 to 120 atoms that learned potentials quenched. The other methods are single points on them, and PBEsol's and RPBE's are scaled to their own volumes. This missed its check. In 16 scored cases in Pd–Cu–Si and Fe–Ni–B glasses, the main method's mean barrier was on average 58% from the measured activation energy of diffusion (as tabulated by Faupel et al., Rev. Mod. Phys., 2003), and too low in all, where our mark was 25%. So these single hops' barriers and rates shouldn't be taken for those of long-range diffusion. Changes between guests in one glass were off by a mean of 0.84 eV, or 95% of their measured size, and 29 of the 45 over 0.3 eV had the right sign. No solution energy was checked. Sites differ, so in nitrides and carbides a case's mean solution energy has a standard error of about 0.24 eV (34% of its typical size), and its mean barrier one of 0.23 eV (18%). In other hosts those are 0.16 eV (26%) and 0.18 eV (16%)."}, {"for": ["amorphous Hf₄₁Si₁₁N₄₈", "amorphous MoN", "amorphous Mo₃₆Si₁₈N₄₆", "amorphous NbN", "amorphous Ru₃₇Ta₃₇N₂₆", "amorphous Ru₄₆W₂₈N₂₆", "amorphous TaB₂", "amorphous TaC", "amorphous TaN", "amorphous Ta₂N", "amorphous Ta₃₆Si₁₄N₅₀", "amorphous Ta₃₉Al₁₄N₄₇", "amorphous Ta₄N", "amorphous Ta₄N₅", "amorphous Ta₄₀W₃₅Si₂₅", "amorphous Ta₅₀C₂₅N₂₅", "amorphous Ta₅₀N₃₂O₁₈", "amorphous Ta₇₅Si₂₅", "amorphous TiB₂", "amorphous TiN", "amorphous TiSi", "amorphous Ti₃₅Al₁₅N₅₀", "amorphous Ti₃₅Si₂₂N₄₃", "amorphous Ti₃₇Al₂₇C₃₆", "amorphous Ti₃₈B₂₅N₃₇", "amorphous Ti₄₂C₁₇N₄₁", "amorphous Ti₄₂Si₈N₅₀", "amorphous Ti₄₇N₃₃O₂₀", "amorphous VN", "amorphous WN", "amorphous WSi₂", "amorphous W₂C", "amorphous W₂N", "amorphous W₃₆Si₁₄N₅₀", "amorphous W₃₉Si₂₃N₃₈", "amorphous W₄N", "amorphous W₅₀Si₂₀N₃₀", "amorphous W₆₄B₂₀N₁₆", "amorphous ZrB₂", "amorphous Zr₄₁Si₁₁N₄₈"], "about": "Plane-wave PAW DFT, on paths that a learned potential proposed, in cells of 100 to 120 atoms that learned potentials quenched. The other methods are single points on them, and PBEsol's and RPBE's are scaled to their own volumes. This missed its check. It rests on three loose measurements of Cu's activation energy, with a mark of 25% on average. The last probably includes the energy of solution, and our mean top over the element is 58% under it. We found no value that we could use for amorphous Ta–N, Ta–Si–N, Ti–Si–N, W–N or a carbide. In 32 scored cases in metallic glasses the same barrier was on average 53% off, and too low in all. So these single hops' barriers and rates shouldn't be taken for those of long-range diffusion. No solution energy was checked. Sites differ, so in nitrides and carbides a case's mean solution energy has a standard error of about 0.24 eV (34% of its typical size), and its mean barrier one of 0.23 eV (18%). In other hosts those are 0.16 eV (26%) and 0.18 eV (16%)."}]}]}